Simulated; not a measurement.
{"subject": "Segregation of P to the coincidence interface of Cu(111) with β-Si3N4(0001)", "series": ["Guests at the coincidence interface of Cu(111) with β-Si3N4(0001), in which the guest changes", "P at the interfaces of Cu (fcc), in which the other material or the faces that meet changes"], "method": "Plane-wave PAW r²SCAN, at a cutoff of 510 eV, with no spin–orbit coupling, zero-point energy or entropy. The periodic cell has 116 sites and one guest for every 0.50 nm² of the interface, 7.6 Å from its images. Its size is fixed, and its second interface, whose atoms are held, is 14.0 Å away across the Cu. The learned potential PET-MAD proposed forms at the interface from 58 starts. r²SCAN relaxed 6 of those forms, mostly the likeliest to be lowest. The perfect crystal, in a cell of 108 sites, was searched likewise. The starts had the guest both on sites and in holes, and an atom that it replaces goes to the perfect crystal. A guest beside a vacancy wasn't tried, and a large one may lie lower there. Nor was it tried on the sites of the Si3N4 or inside that, where it may lie lower. Relaxations ran to 0.015 eV/Å, looser than the program's default, on 6 k-points with a Gaussian smearing of 0.25 eV. Each energy is a single point on 42 k-points, at a smearing of 0.15 eV, with a search for lower electronic states, extrapolated to no smearing. In those the program solves a few k-points and interpolates to the rest, which isn't its default, and the search's trials take a coarser mesh. The other cells' meshes are about as dense. The other methods are such single points on r²SCAN's lowest structures, scaled to their own volume of Cu: PBEsol (480 eV, lengths × 0.9964) and RPBE (480 eV, lengths × 1.0269). Neighbours are an element's atoms up to 1.25 times as far as its nearest. A segregation energy is a form's energy less that of the guest's lowest form in the perfect crystal, so a negative one means that the interface binds it. Whether the guest would dissolve or precipitate isn't tested.", "known_errors": "In our tests on 6 cases at interfaces, twice the area moved the lowest segregation energy by 0.04 eV on average (8% of the mean size, and at most 0.11 eV), and the change in the work of separation by 0.07 eV on average (8% of the mean size, and at most 0.18 eV). Harder searches on other potentials found a form over 0.05 eV lower, in the bulk or at the interface, in none of 20 random cases, and on the faces in 4 of 20. None of those tests had a compound wire or SiO2. ", "lab_check": "Too few measurements could be compared to pass or fail our segregation energies at interfaces. Against the only one, a loosely measured enthalpy at Al's interface with Al₂O₃, r²SCAN bound the guest too weakly, by 57% of the measured size.", "clean_interface": {"method": "r²SCAN", "surface_cells_of_wire_and_partner": [9, 1], "angle_between_their_shortest_lattice_vectors_deg": 0.0, "wire_strain_percent": 0, "partner_principal_strains_percent": [-0.3, -0.3], "wire_thickness_A": 14.0, "partner_thickness_A": 11.8, "wire_atoms_in_a_full_layer": 9, "wire_atoms_added_at_the_interface": -3, "wires_outer_layers": [{"atoms": 6, "spacing_from_the_partners_first_layer_A": 1.36}], "pairs_across_the_interface": {"Cu-N": {"shortest_A": 2.0, "within_2.44_A": {"pairs_per_nm2": 12.0, "mean_A": 2.01}}, "Cu-Si": {"shortest_A": 2.43, "within_2.92_A": {"pairs_per_nm2": 12.0, "mean_A": 2.51}}}, "work_of_separation_J_m2": 2.74, "parted_face": "The faces keep the interface's own arrangement or number of atoms, so they aren't both perfect.", "work_of_adhesion_against_a_perfect_face_J_m2": 2.17, "work_of_parting_one_layer_within_the_wire_J_m2": 2.68, "found_by": "learned potentials' searches over translations and the number of the wire's atoms, with the lowest forms relaxed in r²SCAN. The orientation and termination were chosen, and the interface was kept sharp."}, "in_the_perfect_crystal": [{"form": "in place of Cu", "r²SCAN": {"site_without_the_guest": {"neighbours": "12 Cu at a mean 2.53 Å", "Voronoi_volume_A3": 11.4}, "guest_to_neighbours_A": {"Cu": [2.53, 2.53, 2.53, 2.53, 2.53, 2.53, 2.53, 2.53, 2.53, 2.53, 2.53, 2.53]}, "guest_Voronoi_volume_A3": 11.4, "largest_move_of_the_host_A": 0.03, "guest_Bader_charge_e": -0.57, "guest_Hirshfeld_moment_muB": 0.0}, "PBEsol": {"guest_Hirshfeld_moment_muB": 0.0}, "RPBE": {"guest_Hirshfeld_moment_muB": 0.0}}], "at_the_interface": [{"form": "in place of Cu, 2.8 Å from the plane (the roomiest site)", "such_places_per_nm2": 6.02, "r²SCAN": {"site_without_the_guest": {"neighbours": "10 Cu at a mean 2.51 Å", "Voronoi_volume_A3": 13.0}, "guest_to_neighbours_A": {"Cu": [2.41, 2.41, 2.44, 2.45, 2.46, 2.47, 2.48, 2.55, 2.6, 2.6]}, "guest_Voronoi_volume_A3": 12.4, "largest_move_of_the_host_A": 0.15, "guest_Bader_charge_e": -0.58, "guest_Hirshfeld_moment_muB": 0.0, "segregation_energy_eV": -0.52}, "PBEsol": {"guest_Hirshfeld_moment_muB": 0.0}, "RPBE": {"guest_Hirshfeld_moment_muB": 0.0}}, {"form": "in place of Cu, 2.7 Å from the plane (the tightest site)", "such_places_per_nm2": 6.02, "r²SCAN": {"site_without_the_guest": {"neighbours": "12 Cu at a mean 2.53 Å", "Voronoi_volume_A3": 11.4}, "guest_to_neighbours_A": {"Cu": [2.43, 2.44, 2.49, 2.5, 2.5, 2.51, 2.54, 2.57, 2.58, 2.6, 2.6, 2.64]}, "guest_Voronoi_volume_A3": 11.5, "largest_move_of_the_host_A": 0.08, "guest_Bader_charge_e": -0.6, "guest_Hirshfeld_moment_muB": 0.0, "segregation_energy_eV": -0.1}}, {"form": "in place of Cu, 2.7 Å from the plane", "such_places_per_nm2": 6.02, "r²SCAN": {"site_without_the_guest": {"neighbours": "11 Cu at a mean 2.53 Å", "Voronoi_volume_A3": 12.3}, "guest_to_neighbours_A": {"Cu": [2.33, 2.49, 2.5, 2.5, 2.51, 2.51, 2.56, 2.59, 2.6, 2.61, 2.61]}, "guest_Voronoi_volume_A3": 12.1, "largest_move_of_the_host_A": 0.07, "guest_Bader_charge_e": -0.55, "guest_Hirshfeld_moment_muB": 0.0, "segregation_energy_eV": -0.09}}, {"form": "interstitial, 1.3 Å from the plane", "such_places_per_nm2": 6.02, "r²SCAN": {"nearest_site_of_the_clean_cell_A": 1.83, "guest_to_neighbours_A": {"Cu": [2.17, 2.18, 2.25, 2.27, 2.35], "Si": [2.21], "N": [2.89, 2.93, 3.49, 3.56]}, "guest_Voronoi_volume_A3": 11.3, "largest_move_of_the_host_A": 0.41, "guest_Bader_charge_e": -0.93, "guest_Hirshfeld_moment_muB": 0.0, "segregation_energy_eV": -0.06}}, {"form": "in place of Cu, 0.7 Å from the plane", "such_places_per_nm2": 6.02, "r²SCAN": {"site_without_the_guest": {"neighbours": "1 N at a mean 2.00 Å, 7 Cu at a mean 2.52 Å and 2 Si at a mean 2.69 Å", "Voronoi_volume_A3": 12.2}, "guest_to_neighbours_A": {"N": [1.84], "Cu": [2.31, 2.37, 2.5, 2.59, 2.66, 2.72, 2.8], "Si": [2.39]}, "guest_Voronoi_volume_A3": 11.8, "largest_move_of_the_host_A": 0.16, "guest_Bader_charge_e": -0.13, "guest_Hirshfeld_moment_muB": 0.0, "segregation_energy_eV": -0.03}}, {"form": "in place of Cu, 0.7 Å from the plane", "such_places_per_nm2": 6.02, "r²SCAN": {"site_without_the_guest": {"neighbours": "1 N at a mean 2.01 Å, 7 Cu at a mean 2.57 Å and 3 Si at a mean 2.94 Å", "Voronoi_volume_A3": 12.8}, "guest_to_neighbours_A": {"N": [1.83], "Cu": [2.35, 2.4, 2.41, 2.42, 2.55, 2.72, 2.79]}, "guest_Voronoi_volume_A3": 12.0, "largest_move_of_the_host_A": 0.33, "guest_Bader_charge_e": 0.18, "guest_Hirshfeld_moment_muB": 0.0, "segregation_energy_eV": 0.23}}], "lowest_form": {"segregation_energy_eV": {"r²SCAN": -0.52, "PBEsol": -0.46, "RPBE": -0.45}, "agreement": "The methods agree on the sign. In r²SCAN, PBEsol and RPBE the interface binds the guest. They span 0.07 eV, or 13% of the largest."}, "cohesion": {"method": "The cell is parted between its two materials by 13 Å of vacuum, with a dipole correction, and relaxed. The change in the work of separation is the guest's energy on the faces less that in its lowest form at the interface (Rice and Wang's measure), so a positive one strengthens it and a negative one embrittles it. This is ideal brittle parting, with no plasticity, and it matters only as far as the guest gathers there. r²SCAN relaxed 5 of the potential's forms on the faces. Some places that would also draw an added Cu atom out of the perfect crystal aren't counted for an added guest. The two materials stay joined at the cell's second interface.", "lab_check": "This sort missed its lab check, of the sign of a guest's effect on adhesion. With the guest in the lowest form that counted on either face, r²SCAN (in some cases r²SCAN+rVV10) had the right sign in 12 of 13 cases where it lowers a measured adhesion, and in 6 of 11 where it raises one (3 of 11 before we found values on oxides' faces unsound, and stopped counting them). With the guest kept on the wire's face those were 9 of 13 and 9 of 11. Most of the measurements are loose, and a bare face can be far more reactive than a real one.", "doubts": ["Some of these results are doubtful; see the notes after them."], "with_the_guest_on_the_face_of_the_wire": {"form": "in place of Cu, in the outermost plane of the face of Cu", "r²SCAN": {"site_without_the_guest": {"neighbours": "7 Cu at a mean 2.49 Å"}, "guest_to_neighbours_A": {"Cu": [2.38, 2.39, 2.44, 2.45, 2.46, 2.47, 2.51]}, "largest_move_of_the_host_A": 0.14, "guest_Bader_charge_e": -0.63, "guest_Hirshfeld_moment_muB": 0.0, "change_in_work_function_eV": 0.11, "segregation_energy_eV": -1.37}, "PBEsol": {"guest_Hirshfeld_moment_muB": 0.0}, "RPBE": {"guest_Hirshfeld_moment_muB": 0.0}, "change_in_work_of_separation_eV_per_guest": {"r²SCAN": -0.84, "PBEsol": -0.74, "RPBE": -0.61}}, "with_the_guest_on_the_face_of_the_other_material": {"form": "added, 1.0 Å beyond the outermost plane of the face of Si3N4", "r²SCAN": {"guest_to_neighbours_A": {"N": [1.71], "Si": [2.36, 2.9]}, "largest_move_of_the_host_A": 0.83, "guest_Bader_charge_e": 0.42, "guest_Hirshfeld_moment_muB": 0.55, "change_in_work_function_eV": -0.35}, "PBEsol": {"guest_Hirshfeld_moment_muB": 0.51}, "RPBE": {"guest_Hirshfeld_moment_muB": 0.53}}, "notes_on_the_results": {"doubts": ["In r²SCAN, on the faces, the final single point has forces of up to 0.26 eV/Å, so the form may lie somewhat lower.", "The clean Cu parts more easily within itself, so this isn't where the joint would break, and its own atoms may also gain by staying on the other face.", "So its faces are metastable, and the value of a guest that disturbs them is unsure by up to about 0.7 eV.", "The bare Si3N4 is rough and soft. "]}}, "structure": {"about": "The lowest form at the interface, relaxed in r²SCAN, in Å, from the guest outwards. The interface is normal to z.", "cell": [[7.585, 0.0, 0.0], [-3.792, 6.569, 0.0], [0.0, 0.0, 25.863]], "atoms": "P 0.00 0.00 0.00; Cu 1.29 0.69 -1.91; Cu 0.01 -1.49 -1.90; Cu -1.27 0.70 -1.96; Cu -1.22 2.12 0.12; Cu 1.08 -0.69 2.10; Cu 1.28 2.11 0.19; Cu -2.48 -0.05 0.12; Cu -1.25 -2.22 0.21; Cu 1.30 -2.24 0.15; Cu 2.60 -0.07 0.15; Cu 0.02 2.89 -1.94; Cu -2.53 -1.52 -1.92; Cu 2.55 -1.51 -1.96; Cu -0.06 -2.88 2.22; N -1.25 0.66 3.41; Cu 2.70 1.40 2.20; Si -0.99 -1.07 3.55; N 1.44 0.66 3.57; Si 0.10 1.77 3.54; Cu 0.01 1.41 -4.00; Cu -1.26 -0.77 -3.99; Cu 1.26 -0.78 -4.00; Cu -2.52 2.88 -1.91; Cu -3.78 0.69 -1.92; Cu -3.75 2.13 0.18; Cu 3.79 -2.25 0.15; Cu 3.88 -0.75 2.18; Cu 2.52 -3.05 2.19; N -2.62 -1.67 3.59; Si -2.88 1.29 3.56; Cu 2.53 1.42 -3.97; Cu -2.52 1.41 -3.99; Cu 0.00 -2.95 -3.95; N -0.24 -1.55 5.06; N -2.60 3.00 3.60; Si 2.31 0.19 5.00; Cu 3.81 -0.77 -4.01; Cu 2.54 -2.98 -4.00; N 0.14 2.65 5.05; N 2.53 -1.53 4.93; Si 1.16 -2.58 5.02; Cu -0.01 -0.05 -6.09; Cu -5.04 2.88 -1.88; Cu 4.99 -3.10 2.19; N -3.69 0.88 5.05; Cu 1.27 2.14 -6.03; Cu -1.25 -2.24 -6.03; Cu 2.53 -0.04 -6.05; Cu -1.25 2.11 -6.08; Cu 1.27 -2.25 -6.05; Cu -2.50 -0.04 -6.09; N -1.26 0.66 6.45; Si -1.06 -1.05 6.49; N 1.52 0.67 6.48; Si 0.12 1.69 6.49; Si 4.13 -2.19 5.01; Cu 5.07 -2.97 -3.98; Si -2.85 1.35 6.49; N -2.65 -1.75 6.49; Cu -3.78 2.13 -6.02; Cu 3.81 -2.24 -6.05; N -2.66 3.07 6.49; N -0.26 -1.54 7.95; Cu 1.24 0.70 -8.10; Cu 0.01 -1.51 -8.11; Si 2.33 0.19 7.93; N 0.15 2.63 7.95; Si 1.14 -2.56 7.94; N 2.53 -1.53 7.93; Cu -1.25 0.67 -8.40; Cu 0.00 2.85 -8.11; Cu -2.48 -1.51 -8.10; Cu 2.54 -1.52 -8.08; N -3.67 0.89 7.95; Cu -2.53 2.81 -8.10; Cu -3.77 0.66 -8.12; Si 4.11 -2.21 7.94; N -1.26 0.66 9.40; Si -1.06 -1.05 9.41; N 1.53 0.68 9.39; Si 0.12 1.69 9.40; N -2.64 -1.76 9.39; Si -2.85 1.35 9.40; Cu -5.05 2.85 -8.06; Cu 1.26 -0.68 -10.10; N -2.67 3.07 9.39; Cu 2.48 1.42 -10.08; Cu 0.01 -3.04 -10.08; Cu -1.19 -0.87 -10.46; Cu 0.03 1.49 -10.46; Cu 2.43 -3.05 -10.10; Cu 3.90 -0.85 -10.10; Cu -2.62 1.37 -10.46; N -0.26 -1.54 10.86; Si 2.34 0.19 10.84; N 0.14 2.63 10.86; Si 1.14 -2.55 10.84; N 2.53 -1.53 10.87; N -3.67 0.89 10.86; Cu 5.11 -2.95 -10.08; Si 4.11 -2.22 10.84; N -0.24 -1.54 -12.09; Si 2.34 0.23 -12.13; N 0.14 2.65 -12.09; N 1.51 0.68 12.29; Si -1.05 -1.05 12.34; Si 1.11 -2.57 -12.13; N -1.26 0.66 12.37; Si 0.12 1.70 12.34; N 2.53 -1.53 -12.13; N -3.68 0.88 -12.09; N -2.63 -1.75 12.29; Si -2.85 1.34 12.34; N -2.66 3.06 12.29; Si 4.15 -2.24 -12.13"}, "run_times": ["relaxations with the learned potential PET-MAD, which propose the guest's sites, 3 runs (108 to 116 atoms): 177 to 314 s each on 16 vCPUs (AMD EPYC, Intel Xeon).", "r²SCAN relaxation, 21 runs (108 to 117 atoms): 95 to 1,605 s each on 8 vCPUs (AMD EPYC, Intel Xeon).", "r²SCAN single point, with a search for lower electronic states, in the DFT code, 3 runs (108 to 116 atoms): 29 to 62 s each on one H200.", "r²SCAN single point, with a search for lower electronic states, in the DFT code, 11 runs (108 to 117 atoms): 474 to 1,663 s each on 16 vCPUs (AMD EPYC, AMD EPYC 9755, Intel Xeon).", "PBEsol stresses of the perfect crystal, for its lattice, in the DFT code (1 atoms): 4 s on 16 vCPUs (AMD EPYC).", "PBEsol single point, with a search for lower electronic states, in the DFT code, 5 runs (108 to 117 atoms): 378 to 1,037 s each on 16 vCPUs (Intel Xeon).", "PBEsol single point, with a search for lower electronic states, in the DFT code, 2 runs (108 to 116 atoms): 22 to 25 s each on one H200.", "RPBE stresses of the perfect crystal, for its lattice, in the DFT code (1 atoms): 5 s on 16 vCPUs (AMD EPYC).", "RPBE single point, with a search for lower electronic states, in the DFT code, 5 runs (108 to 117 atoms): 424 to 1,306 s each on 16 vCPUs (AMD EPYC, Intel Xeon).", "RPBE single point, with a search for lower electronic states, in the DFT code (108 atoms): 30 s on one H100.", "RPBE single point, with a search for lower electronic states, in the DFT code, 2 runs (116 atoms): 24 to 31 s each on one H200.", "PBEsol single point, with a search for lower electronic states, in the DFT code (116 atoms): 34 s on one H100."]}